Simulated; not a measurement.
{"formula": "La5Pb3", "space_group": "P6_3/mcm", "property": "surface energy and work function", "of": {"face": "(1 0 -1 0)", "termination": "Pb, with La at 0.41 Å beneath it as cut"}, "method": {"name": "r²SCAN on a slab", "program": "dft", "known_error": "In our r²SCAN tests on four faces of Fe and Ni, work functions were 0.25 to 1.0 eV too low, and Fe's mean surface energy matched measurement; other magnets' are untested."}, "notes": ["The slab was started in the crystal's magnetic order, and no other was tried at the face.", "The surface stress is rough: in our test on one face of a metal, it went from 0.8 to 1.9 N/m with the mesh and the thickness.", "The moments are sizes, for each element's outermost atoms, however deep those lie. Each is within a sphere whose radius is about 0.4 of its atom's shortest bond, so a change in that bond at the face changes the value by that alone.", "The cut breaks 17.7 La–Pb (3.46 to 3.49 Å) and 11.8 La–La (4.04 Å) bonds per nm², for the two new faces together.", "The slab is bare and stoichiometric. A learned potential (PET-OMat) chose its cut and starting positions, from which r²SCAN relaxed it. A reconstruction may have been missed, and no other thickness was tried.", "The values leave out spin–orbit coupling.", "The remaining notes are on the crystal's structure and ground state.", "r²SCAN can give a metal moments that are too large, or that the real one lacks, and can choose the wrong order."], "structure": {"cell": {"a": 9.717, "c": 6.962}, "sites": [["La", "4d", "1/3", "2/3", 0], ["La", "6g", 0.2611, 0, 0.25], ["Pb", "6g", 0.6175, 0, 0.25]], "relaxed_in": "r²SCAN", "starting_structure": "a calculated one from the Materials Project", "slab": {"atoms": 32, "thickness_A": 16.8, "surface_cell": {"a": 6.96, "b": 9.72, "gamma": 90.0}}}, "values": {"surface_energy_J_per_m2": 0.85, "work_function_eV": 3.78, "tensile_surface_stress_averaged_over_directions_N_per_m": 1.1, "outer_atoms_move_out_from_slab_middle_A": {"Pb": -0.08}, "moment_within_spheres_of_topmost_atoms_μB": {"La": 0.38}, "their_moment_within_spheres_in_the_crystal_μB": {"La": 0.36}}, "ground_state": {"method": "r²SCAN", "program": "dft", "energy_above_hull_meV_per_atom": 0, "magnetic_order": "ferromagnetic"}, "notes_on_the_results": {"notes": ["Another cut of this face gives 0.79 J/m², as the mean of its two sides."]}, "run_times": {"this_property": ["The learned potential PET-OMat, first guess at the structure, which DFT may not use (16 atoms): 17 s on 4 vCPUs (AMD EPYC).", "The learned potential PET-OMat, screening and relaxations of candidate slabs, 3 runs (at most 96 atoms): from 68 s (1 face) to 4.2 min (12 faces) on 16 vCPUs (AMD EPYC), summing to 6.7 min.", "r²SCAN relaxation in a fixed cell, 5 runs (32 atoms, spin-polarised, cell with vacuum): from 2.6 min to 6.2 min (both of those: 16 k-points, 5 steps) on 16 vCPUs (Intel Xeon), summing to 21 min.", "r²SCAN single point, 8 runs (spin-polarised): from 50 s (16 atoms, 360 k-points) to 5.3 min (32 atoms, 48 k-points, cell with vacuum) on 16 vCPUs, summing to 25 min.", "Together these used 14 vCPU-hours.", "These runs were for 5 cuts of its faces together."]}}